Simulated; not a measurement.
{"formula": "UAl2", "space_group": "Fd-3m", "property": "Bader charges", "method": {"name": "r²SCAN, with Bader's analysis of the density", "program": "our DFT code", "known_error": "In our tests on over 100 crystals, our DFT code's and VASP's mean charges of an element differed by 0.01 e in the median, and by about 0.3 e at most, in perchlorates, where our DFT code's match a calculation with all the electrons."}, "notes": ["A Bader charge is not an oxidation state: in a salt it's usually smaller, and in an alloy it also counts how the atoms share the space.", "Our own script averages the atoms' charges, and gives any maximum of the density on a bond between two like atoms of a non-metal or metalloid to those atoms.", "Electrons between the atoms, as in an electride, count as an atom's unless the density has a maximum there.", "The values leave out spin–orbit coupling.", "The remaining notes are on the crystal's structure and ground state.", "A partly filled 5f shell has several states in r²SCAN, and a calculation can end in one that is up to 0.1 eV per atom above the lowest, with another gap and another ranking of the magnetic orders. In our tests, r²SCAN's volumes for metals with moments on uranium ran from 4% too small to 7% too large.", "DFT can miss strong correlation in the 5f bands of uranium, so the real states at the Fermi level may be quite different.", "r²SCAN can give a metal moments that are too large, or that the real one lacks, and can choose the wrong order."], "caution": "The crystal's structure or ground state is in some doubt; see the notes after the results.", "values": {"mean_charges_e": {"U": 0.77, "Al": -0.38}, "mean_basin_volumes_Å3": {"U": 23.7, "Al": 17.7}}, "structure": {"origin_choice": 2, "cell": {"a": 7.791}, "sites": [["U", "8a", 0.125, 0.125, 0.125], ["Al", "16d", 0.5, 0.5, 0.5]], "relaxed_in": "r²SCAN", "starting_structure": "a calculated one from the Materials Project"}, "ground_state": {"method": "r²SCAN", "program": "our DFT code", "energy_above_hull_meV_per_atom": 0, "magnetic_order": "antiferromagnetic"}, "notes_on_the_results": {"notes": ["The remaining notes are on the crystal's structure and ground state.", "The ground state's moments on uranium are the spins alone, without the orbital moments that spin–orbit coupling brings. The real moments on uranium, and their order, may be quite different, and in many such metals they vanish.", "Spin–orbit coupling takes the ground state's density of states at the Fermi level from 0.87 to 1.51 per eV per atom. So large a change may come from a sharp peak, and is then unreliable."]}, "run_times": {"this_property": ["Our DFT code, r²SCAN single point with Bader charges (6 atoms, 9×9×9 k-mesh, spin-polarised): 56 s on 4 vCPUs (AMD EPYC)."]}}